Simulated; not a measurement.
{"formula": "Mg2Co3Sn", "space_group": "R-3m", "property": "optical response and colour of a metal", "method": {"name": "r²SCAN", "program": "dft", "known_error": "In our tests on 21 metals, its reflectance near 633 nm missed the measured one by 4 percentage points in the median, but by 19 to 28 in copper, TiN and AuAl₂, and in an earlier test by 38 in VN."}, "notes": ["The spectrum is that of independent particles, without local fields or spin–orbit coupling. The free electrons' damping isn't calculated, but taken as 0.1 eV. The transitions between bands are smeared by 0.1 eV, and their lifetimes, which would smooth peaks and dips, are left out.", "A reflectance is a flat surface's at normal incidence, and the colour is that of its mirror reflection in daylight. They and ε are means over polarisations. The film is free-standing and has that mean ε, and the sunlight is AM1.5G. The sphere is far smaller than the wavelength, and a value for a range is a mean over photon energy.", "These are the figures of the magnetic order that is given, and can change much with that order. The plasma energy and colour can be far off if the moments are false.", "The lowest plasmon is taken as the first energy at which ε₁ rises through zero with an ε₂ under 2, or under 5 if that zero is sharp. The strongest peak of energy loss can lie far higher. Over 8 eV ε₁ often grazes zero, so the plasmon can be many eV wide, and another zero could have counted. Its energy hasn't been tested against measurement.", "The remaining notes are on the crystal's structure and ground state.", "r²SCAN puts the magnetic metals Cr, Fe and Co too low in energy beside many of their compounds, so one that has been made can seem unstable, most of all where that element is among its competing phases.", "r²SCAN can give a metal moments that are too large, or that the real one lacks, and can choose the wrong order."], "structure": {"cell": {"a": 5.023, "c": 12.788}, "sites": [["Mg", "6c", 0, 0, 0.386], ["Co", "9d", 0.5, 0, 0.5], ["Sn", "3a", 0, 0, 0]], "relaxed_in": "r²SCAN", "starting_structure": "a guess, made by putting other elements into a known structure and scaling its cell"}, "values": {"unscreened_plasma_energy_of_free_electrons_eV": 4.26, "polarisation_of_plasmon_and_onset": "none, as they are those of the mean ε", "lowest_plasmon_eV": 15.35, "interband_onset_eV": null, "reflectance_percent": {"450 nm": 52, "550 nm": 55, "633 nm": 57, "650 nm": 57}, "permittivity_at_633_nm": {"ε1": -3.4, "ε2": 20}, "interband_ε2": {"0.5 eV": 38, "0.75 eV": 42, "1 eV": 41, "1.25 eV": 33, "1.5 eV": 25, "2 eV": 19, "3 eV": 11, "5 eV": 8.6}, "plasmonic_quality_−ε1/ε2_at_633_nm": 0.17, "colour_CIELAB": {"L*": 79, "a*": 1, "b*": 3, "C*": 3}, "sunlight_absorbed_by_an_opaque_piece_percent": 40, "daylight_through_a_10_nm_film_percent": 25, "width_of_hyperbolic_range_eV": 0.0, "absorption_of_a_small_sphere_in_water_um2_per_um3": {"400 to 700 nm": 18, "700 to 1350 nm": 5.2}, "mean_interband_ε2_from_800_to_2500_nm": 37}, "ground_state": {"method": "r²SCAN", "program": "dft", "energy_above_hull_meV_per_atom": 134, "magnetic_order": "ferromagnetic"}, "notes_on_the_results": {"notes": ["The free electrons' plasma energy is 4.26 eV (4.2 across c and 4.3 along c). With the transitions between bands, the lowest plasmon lies at 15.35 eV, where the mean ε₁ rises through zero and ε₂, with the free electrons' part, is 0.62.", "Up to 8 eV, the mean ε₂ of the transitions between bands has a local peak of 45 at 0.8 eV. It is already over 1 at 0.3 eV, the lowest energy that is looked at, so no onset is given. A clear window, in which it stays under 1 just above the plasmon, is looked for only where the plasmon lies under 5 eV.", "At 633 nm, depending on the polarisation, it reflects 56% across c and 59% along c, a contrast of 3 points.", "The absorption of a small sphere of it in water has no strong, clear peak between 0.5 and 5 eV, but rises to 59 μm² per μm³ by 5 eV. The sphere's plasmon needs ε₁ near −3.5 and a small ε₂.", "From 0.68 eV to 1.14 eV, ε₁ is negative for one polarisation and positive for another. But to count as hyperbolic it has to be larger in size than ε₂ in both, and no such range is 0.05 eV wide. Within that stretch it comes nearest at 0.87 eV, where ε is −7.4 + 47i across c and 8.7 + 52i along c."]}, "run_times": {"this_property": ["r²SCAN single point with independent-particle optics (6 atoms, 1,024 k-points, 90 bands, k·p interpolation between the k-points, spin-polarised): 3.4 min on 4 vCPUs (AMD EPYC)."]}}